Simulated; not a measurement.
{"formula": "Ti2NbB4", "space_group": "Immm", "property": "relaxed structure and formation energy", "method": {"name": "r²SCAN", "program": "dft", "known_error": "On alloys and other crystals with few anions or none in our tests, it missed measured formation enthalpies by 0.05 eV per atom and volumes by 1.5% on average. Its competing phases and elements may have used any of our builds. Put on one zero, their energies agreed within 0.13 meV per atom in nine of ten, but about one magnetic run in fifty ended in another state."}, "notes": ["A learned potential took the relaxation's first steps, and DFT finished it. No distortion of lower symmetry was looked for, except any that an order of spins or orbitals brings, so the crystal may be unstable against one.", "The hull is built from a list of measured and predicted phases of these elements, in the same method. Most of those were relaxed by a learned potential and then loosely by DFT, which in a few left the potential's cell as it was.", "In our tests the cohesive energies of 22 transition metals missed by 0.4 eV per atom on average, and a compound carries its elements' errors in proportion.", "The states at the Fermi level are averaged over about 0.1 eV.", "A label such as B1 counts that element's sites, in the structure's order.", "The formation energy is relative to ω-Ti (lower in r²SCAN than its usual form), bcc Nb and α-rhombohedral B.", "Our list of phases has no other structure of this formula, so none was compared."], "values": {"formation_energy_eV_per_atom": -0.946, "energy_above_hull_meV_per_atom": 36, "cohesive_energy_eV_per_atom": 6.74, "band_gap_eV": 0.0, "states_at_fermi_level_per_eV_per_atom": 0.29, "unenhanced_sommerfeld_coefficient_mJ_per_K2_per_mol_of_atoms": 0.69, "density_g_per_cm3": 5.54, "volume_Å3_per_atom": 9.93, "magnetic_order": "none", "dimensions_of_bonding": 3, "is_polar": false, "nearest_neighbours_Å": {"B–B": 1.79, "Ti–B": 2.33, "Nb–B": 2.43}, "neighbours": {"Ti": "7 B (2 at 2.33, 4 at 2.36 and 1 at 2.48 Å), 8 Ti (4 at 2.85, 2 at 3.06 and 2 at 3.29 Å) and 2 Nb at 2.99 Å", "Nb": "12 B (8 at 2.43 and 4 at 2.48 Å), 4 Ti at 2.99 Å and 4 Nb (2 at 3.06 and 2 at 3.29 Å)", "B1": "2 B at 1.79 Å (117° apart), 5 Ti (4 at 2.36 and 1 at 2.48 Å) and 2 Nb at 2.48 Å", "B2": "3 B (2 at 1.79 and 1 at 1.84 Å), 2 Ti at 2.33 Å and 4 Nb at 2.43 Å"}, "lowest_mixture_of_other_formulas": [{"formula": "TiNb3B4", "space_group": "Pmm2", "share_of_atoms": 0.381, "formation_energy_eV_per_atom": -0.872, "structure_is_by_analogy": true}, {"formula": "Ti3B4", "space_group": "Immm", "share_of_atoms": 0.333, "formation_energy_eV_per_atom": -0.993, "structure_is_from": "the Materials Project"}, {"formula": "TiB2", "space_group": "P6/mmm", "share_of_atoms": 0.286, "formation_energy_eV_per_atom": -1.115, "structure_is_from": "the Materials Project"}], "energy_above_that_mixture_meV_per_atom": 36}, "structure": {"cell": {"a": 3.061, "b": 3.286, "c": 13.815}, "sites": [["Ti", "4i", 0, 0, 0.1863], ["Nb", "2b", 0, 0.5, 0.5], ["B", "4i", 0, 0, 0.3657], ["B", "4j", 0.5, 0, 0.4334]], "relaxed_in": "r²SCAN", "before_relaxation": {"source": "a calculated one from the Alexandria database", "space_group": "Immm", "cell": {"a": 3.074, "b": 3.294, "c": 13.864}, "sites": [["Ti", "4i", 0, 0, 0.1868], ["Nb", "2b", 0, 0.5, 0.5], ["B", "4i", 0, 0, 0.3657], ["B", "4j", 0.5, 0, 0.4332]]}}, "notes_on_the_results": {"notes": ["The relaxed crystal is itself among the listed phases, one from Alexandria.", "No lower state came from starting with parallel spins."]}, "run_times": {"relaxation_and_ground_state": ["The learned potential PET-MAD, first guess at the structure, which DFT may not use (7 atoms): 9 s on 4 vCPUs (Intel Xeon).", "r²SCAN single point, 5 runs (7 atoms): from 5 s (144 k-points, spin-polarised) to 15 s (1,296 k-points) on 4 vCPUs, summing to 49 s.", "r²SCAN relaxation, 2 runs (7 atoms): 13 s (576 k-points, 6 steps) and 19 s (1,296 k-points, 4 steps) on 4 vCPUs (Intel Xeon).", "r²SCAN single point with band energies (7 atoms, 640 k-points, bands at 512 k-points): 21 s on 4 vCPUs (Intel Xeon Platinum 8488C).", "Together these used 7.4 vCPU-minutes."]}}